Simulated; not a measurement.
{"formula": "RbLaCu2F8", "space_group": "I422", "property": "relaxed structure and formation energy", "method": {"name": "r²SCAN", "program": "dft", "known_error": "On oxides and halides in our tests, it missed measured formation enthalpies by 0.07 eV per atom and volumes by 1% on average. Its competing phases and elements may have used any of our builds. Put on one zero, their energies agreed within 0.13 meV per atom in nine of ten, but about one magnetic run in fifty ended in another state."}, "notes": ["A learned potential took the relaxation's first steps, and DFT finished it. No distortion of lower symmetry was looked for, except any that an order of spins or orbitals brings, so the crystal may be unstable against one.", "The hull is built from a list of measured and predicted phases of these elements, in the same method. Most of those were relaxed by a learned potential and then loosely by DFT, which in a few left the potential's cell as it was.", "In our tests the cohesive energies of 22 transition metals missed by 0.4 eV per atom on average, and a compound carries its elements' errors in proportion.", "The formation energy is relative to bcc Rb, double hcp La, fcc Cu and F₂ molecules.", "Our list of phases has no other structure of this formula, so none was compared.", "Its gap is called direct or indirect in the zone of the magnetic cell, which is twice as large as the crystal's primitive cell and folds its bands.", "r²SCAN can choose the wrong magnetic order, or give one to a crystal that really has none."], "caution": "Some of these results are doubtful; see the notes after them.", "structure": {"cell": {"a": 5.922, "c": 10.602}, "sites": [["Rb", "2a", 0, 0, 0], ["La", "2b", 0, 0, 0.5], ["Cu", "4d", 0, 0.5, 0.25], ["F", "16k", 0.135, 0.3134, 0.6274]], "relaxed_in": "r²SCAN", "before_relaxation": {"source": "a calculated one, made by putting other elements into a structure from the Materials Project or the Crystallography Open Database and relaxing it with the learned potential PET-OMat", "space_group": "I422", "cell": {"a": 6.015, "c": 10.648}, "sites": [["Rb", "2a", 0, 0, 0], ["La", "2b", 0, 0, 0.5], ["Cu", "4d", 0, 0.5, 0.25], ["F", "16k", 0.1325, 0.3117, 0.6261]]}}, "values": {"formation_energy_eV_per_atom": -2.907, "energy_above_hull_meV_per_atom": 45, "cohesive_energy_eV_per_atom": 4.53, "band_gap_eV": 2.52, "gap_is_direct": false, "least_direct_gap_eV": 2.57, "density_g_per_cm3": 4.5, "volume_Å3_per_atom": 15.49, "magnetic_order": "antiferromagnetic", "kind_of_order_is_decided_in_this_method": true, "net_moment_μB_per_formula_unit": 0.0, "dimensions_of_bonding": 3, "is_polar": false, "nearest_neighbours_Å": {"Cu–F": 1.88, "La–F": 2.43, "Rb–F": 2.78}, "neighbours": {"Rb": "8 F at 2.78 Å [RbF₈ square antiprism]", "La": "8 F at 2.43 Å [LaF₈ square antiprism]", "Cu": "4 F at 1.88 Å [CuF₄ square]", "F": "1 Cu at 1.88 Å, 1 La at 2.43 Å and 1 Rb at 2.78 Å"}, "shortest_distances_of_other_pairs_Å": {"Rb–Cu": 3.97, "La–Cu": 3.97}, "lowest_mixture_of_other_formulas": [{"formula": "RbCuF3", "space_group": "I4/mcm", "share_of_atoms": 0.417, "formation_energy_eV_per_atom": -2.38, "structure_is_from": "the Materials Project"}, {"formula": "LaF3", "space_group": "P-3c1", "share_of_atoms": 0.333, "formation_energy_eV_per_atom": -4.508, "structure_is_from": "the Materials Project"}, {"formula": "CuF2", "space_group": "P2_1/c", "share_of_atoms": 0.25, "formation_energy_eV_per_atom": -1.833, "structure_is_from": "the Materials Project"}], "energy_above_that_mixture_meV_per_atom": 45}, "notes_on_the_results": {"notes": ["The lowest orders that were compared lie within 1 meV per magnetic atom of each other, so in this method the crystal would order only below about 10 K, if at all, unless other pairs of spins couple more strongly.", "Through its 8 F, La shares corners with 8 Cu. Through its 4 F, Cu shares corners with 4 La. That count leaves out Rb.", "Without a U, the gap in r²SCAN of a compound with moments on an open d shell can be several times too narrow."]}, "run_times": {"relaxation_and_ground_state": ["The learned potential PET-MAD, first guess at the structure, which DFT may not use (12 atoms): 12 s on 4 vCPUs (AMD EPYC).", "r²SCAN single point, 10 runs: from 8 s (12 atoms, 75 k-points, light settings) to 31 s (12 atoms, 200 k-points, spin-polarised) on 4 vCPUs (Intel Xeon), summing to 3.1 min.", "r²SCAN single point, 2 runs (24 atoms, spin-polarised): 7 s (32 k-points, light settings) and 12 s (100 k-points) on 16 vCPUs (AMD EPYC).", "r²SCAN relaxation (12 atoms, 75 k-points, spin-polarised, 6 steps): 8 s on 16 vCPUs (Intel Xeon).", "r²SCAN single point with band energies, 2 runs (24 atoms, 100 k-points, spin-polarised): 16 s (bands at 23 k-points) and 34 s (bands at 43 k-points) on 16 vCPUs (Intel Xeon).", "Together these used 34 vCPU-minutes."]}}